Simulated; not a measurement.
{"formula": "C22H22N4NiO4", "space_group": "P-1", "property": "electric field gradients and quadrupole couplings", "method": {"name": "r²SCAN+rVV10", "program": "our DFT code", "known_error": "In our tests on 74 crystals, none a known magnet or with a U, 83 quadrupole couplings lay typically 10% from the measured ones, but small ones can be far off, and in four salts with nearly degenerate d orbitals Fe's Mössbauer splittings were mostly 1.6 to 3 times too large."}, "notes": ["The gradients are for atoms at rest. Vzz is the tensor's principal value of largest size. A coupling is the size of eQVzz/h, for the isotope's tabulated quadrupole moment Q (Stone, IAEA, INDC(NDS)-0833, 2021). A site's number counts its element's sites in the structure's order.", "The gradient at Ni is less sure than the known error says. In our repeats of gradients over 0.3 × 10²¹ V/m² that passed our other checks, our DFT code's and VASP's sizes differed by over a quarter at 17 of 48 sites of Ni and 12 of 44 of Ir, against 4% of all others.", "The gradients are those of the magnetic state, whose order, uneven filling of the orbitals or slight distortion can give a site a gradient or an asymmetry that the structure's symmetry forbids. Where it makes a site's atoms differ, the largest is given. An NQR line leaves out the hyperfine field of that order, which would split it.", "Our tests had no ²H, and no ¹⁴N in a molecule. Where water or a CH₃, NH₃ or NH₄ group turns, a measured coupling is an average, and can be far smaller.", "The remaining notes are on the crystal's structure and ground state.", "Without a U, the gap in r²SCAN+rVV10 of a compound with moments on an open d shell can be several times too narrow.", "r²SCAN+rVV10 can choose the wrong magnetic order, or give one to a crystal that really has none."], "caution": "The crystal's structure or ground state is in some doubt; see the notes after the results.", "values": {"sites": {"N1": {"Vzz_1e21_V_per_m2": -8.29, "asymmetry": 0.03, "Vzz_axis": "towards a neighbouring C", "isotope": "14N", "quadrupole_coupling_size_MHz": 4.1, "highest_NQR_line_MHz": 3.11}, "N2": {"Vzz_1e21_V_per_m2": -7.82, "asymmetry": 0.34, "Vzz_axis": "at 58° to its shortest bond (to C)", "isotope": "14N", "quadrupole_coupling_size_MHz": 3.87, "highest_NQR_line_MHz": 3.23}, "H1": {"Vzz_1e21_V_per_m2": 2.94, "asymmetry": 0.14, "isotope": "2H", "quadrupole_coupling_size_MHz": 0.203, "highest_NQR_line_MHz": 0.159}, "H2": {"Vzz_1e21_V_per_m2": 2.8, "asymmetry": 0.05, "isotope": "2H", "quadrupole_coupling_size_MHz": 0.194, "highest_NQR_line_MHz": 0.148}, "H3": {"Vzz_1e21_V_per_m2": 2.78, "asymmetry": 0.02, "isotope": "2H", "quadrupole_coupling_size_MHz": 0.192, "highest_NQR_line_MHz": 0.145}, "H4": {"Vzz_1e21_V_per_m2": 2.76, "asymmetry": 0.02, "isotope": "2H", "quadrupole_coupling_size_MHz": 0.191, "highest_NQR_line_MHz": 0.144}, "H5": {"Vzz_1e21_V_per_m2": 2.89, "asymmetry": 0.03, "isotope": "2H", "quadrupole_coupling_size_MHz": 0.2, "highest_NQR_line_MHz": 0.151}, "H6": {"Vzz_1e21_V_per_m2": 2.78, "asymmetry": 0.05, "isotope": "2H", "quadrupole_coupling_size_MHz": 0.192, "highest_NQR_line_MHz": 0.146}, "H7": {"Vzz_1e21_V_per_m2": 2.82, "asymmetry": 0.03, "isotope": "2H", "quadrupole_coupling_size_MHz": 0.195, "highest_NQR_line_MHz": 0.148}, "H8": {"Vzz_1e21_V_per_m2": 2.76, "asymmetry": 0.02, "isotope": "2H", "quadrupole_coupling_size_MHz": 0.191, "highest_NQR_line_MHz": 0.144}, "H9": {"Vzz_1e21_V_per_m2": 2.87, "asymmetry": 0.07, "isotope": "2H", "quadrupole_coupling_size_MHz": 0.198, "highest_NQR_line_MHz": 0.152}, "H10": {"Vzz_1e21_V_per_m2": 2.79, "asymmetry": 0.03, "isotope": "2H", "quadrupole_coupling_size_MHz": 0.193, "highest_NQR_line_MHz": 0.146}, "H11": {"Vzz_1e21_V_per_m2": 2.82, "asymmetry": 0.04, "isotope": "2H", "quadrupole_coupling_size_MHz": 0.195, "highest_NQR_line_MHz": 0.148}, "Ni": {"Vzz_1e21_V_per_m2": 3.02, "asymmetry": 0.56, "isotope": "61Ni", "quadrupole_coupling_size_MHz": 11.8, "highest_NQR_line_MHz": 6.21}, "C1": {"Vzz_1e21_V_per_m2": 0.181, "asymmetry": 0.21}, "C2": {"Vzz_1e21_V_per_m2": 4.06, "asymmetry": 0.61}, "C3": {"Vzz_1e21_V_per_m2": 4.3, "asymmetry": 0.55}, "C4": {"Vzz_1e21_V_per_m2": -3.64, "asymmetry": 0.04}, "C5": {"Vzz_1e21_V_per_m2": 0.46, "asymmetry": 0.49}, "C6": {"Vzz_1e21_V_per_m2": 3.02, "asymmetry": 0.8}, "C7": {"Vzz_1e21_V_per_m2": 0.55, "asymmetry": 0.61}, "C8": {"Vzz_1e21_V_per_m2": 3.5, "asymmetry": 0.32}, "C9": {"Vzz_1e21_V_per_m2": -2.46, "asymmetry": 0.47}, "C10": {"Vzz_1e21_V_per_m2": 2.72, "asymmetry": 0.27}, "C11": {"Vzz_1e21_V_per_m2": 3.6, "asymmetry": 0.76}, "O1": {"Vzz_1e21_V_per_m2": -12.2, "asymmetry": 0.71, "isotope": "17O", "quadrupole_coupling_size_MHz": 7.56, "highest_NQR_line_MHz": 2.1}, "O2": {"Vzz_1e21_V_per_m2": -12.5, "asymmetry": 0.61, "isotope": "17O", "quadrupole_coupling_size_MHz": 7.73, "highest_NQR_line_MHz": 2.18}}}, "structure": {"cell": {"a": 6.054, "b": 9.557, "c": 10.307, "alpha": 63.74, "beta": 85.48, "gamma": 74.19}, "sites": [["N", "2i", 0.0382, 0.6705, 0.5144], ["N", "2i", 0.2571, 0.8066, 0.1525], ["H", "2i", 0.0025, 0.76, 0.7218], ["H", "2i", 0.0967, 0.6334, 0.1756], ["H", "2i", 0.2148, 0.4463, 0.9563], ["H", "2i", 0.2603, 0.0656, 0.5575], ["H", "2i", 0.2542, 0.3815, 0.1446], ["H", "2i", 0.2374, 0.2506, 0.6937], ["H", "2i", 0.2735, 0.8712, 0.5729], ["H", "2i", 0.4516, 0.2842, 0.053], ["H", "2i", 0.4088, 0.4001, 0.3379], ["H", "2i", 0.4848, 0.8997, 0.6642], ["H", "2i", 0.4454, 0.9615, 0.1427], ["Ni", "1a", 0, 0, 0], ["C", "2i", 0.0084, 0.814, 0.7938], ["C", "2i", 0.1312, 0.2224, 0.087], ["C", "2i", 0.1596, 0.9127, 0.7616], ["C", "2i", 0.1974, 0.5699, 0.5805], ["C", "2i", 0.2708, 0.3404, 0.0603], ["C", "2i", 0.2489, 0.6519, 0.2071], ["C", "2i", 0.3028, 0.9366, 0.631], ["C", "2i", 0.3807, 0.2832, 0.7186], ["C", "2i", 0.3877, 0.4433, 0.6662], ["C", "2i", 0.4218, 0.5231, 0.2968], ["C", "2i", 0.4387, 0.837, 0.1901], ["O", "2i", 0.152, 0.164, -0.004], ["O", "2i", 0.1894, 0.9838, 0.8346]], "relaxed_in": "r²SCAN+rVV10", "starting_structure": "a measured one from the Crystallography Open Database"}, "ground_state": {"method": "r²SCAN+rVV10", "program": "our DFT code", "energy_above_hull_meV_per_atom": 217, "magnetic_order": "ferromagnetic", "kind_of_order_is_decided_in_this_method": false}, "notes_on_the_results": {"notes": ["By Löwdin's projections, N1's p orbital along the axis of Vzz holds 1.49 electrons, and the two across it 1.10 each on average; N2's p orbital along the axis of Vzz holds 1.57 electrons, and the two across it 1.17 each on average. These counts move charge from anions to cations, so they compare only between sites with like neighbours, and to about 0.03 electron. In our tests such counts followed large changes of a gradient, but not always those of about 10%.", "The remaining notes are on the crystal's structure and ground state.", "Its volume ends 8% smaller than in the measured structure from which it began. The calculation leaves out thermal and zero-point expansion.", "The magnetic order is undecided, since the lowest states are too close to rank with confidence."]}, "run_times": {"this_property": ["Our DFT code, r²SCAN+rVV10 single point with electric field gradients (53 atoms, 96 k-points, spin-polarised): 75 s on 16 vCPUs (AMD EPYC).", "Our DFT code, r²SCAN+rVV10 single point (53 atoms, 96 k-points, spin-polarised): 1.7 min on 16 vCPUs (AMD EPYC).", "Together these used 47 vCPU-minutes."]}}